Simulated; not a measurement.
{"property": "hyperfine couplings of a paramagnetic defect, as ESR and ENDOR would see them", "host": "silicon", "formula": "Si", "defect": "In on a site of Si next to Se on a site of Si", "symbol": "In_Si–Se_Si", "charge": 0, "spin_S": "1/2", "method": "Every coupling is calculated by DFT, and not measured, in the plane-wave PAW program VASP 6.6.1 (a patched build), with the tensors as in Szász, Hornos, Marsman and Gali (Phys. Rev. B 88, 075202). Each is under its method's name: the screened hybrid HSE06; DD-PBE0, an unscreened hybrid with a share of 1/ε∞ = 0.089 of exact exchange (with ε∞ from HSE06 in our DFT code); the meta-GGA r²SCAN; or the GGA PBEsol. With less exact exchange a trapped carrier tends to spread further. The cell has 216 sites, on r²SCAN's lattice from our DFT code, with the Γ point alone, a cutoff of 280 eV and the PAW files In, Se_GW and Si_GW. The starting structure and the spin came from an earlier search over sites, shapes and spins, in r²SCAN and HSE06 in our DFT code. HSE06 relaxed it at that spin, aiming at forces under 0.05 eV/Å. Each method was then made self-consistent at that one structure and spin, from HSE06's orbitals. To show the one k-point's error, which is probably smaller in the hybrids, PBEsol was also run on a 2×2×2 Monkhorst–Pack mesh. It leaves out the frozen core's polarisation at In, Se and Si. No quadrupole coupling is given for In, as the field gradient there depends too much on the PAW file or on spin–orbit coupling. The calculation is scalar-relativistic, with no spin–orbit coupling, and so has no g shift and no orbital term. It has no vibrations either. Nuclear spins, moments and abundances are from EasySpin's table, after Stone (IAEA INDC(NDS)-0658 and 0650).", "lab_check": "For nuclei other than transition-metal guests' own, the method passed its check against 73 measured couplings of 45 centres: HSE06's median error in a coupling's size was 7%, with 65 within 30%. DD-PBE0's was 7%, r²SCAN's 10% and PBEsol's 19%. HSE06's median error in 16 measured quadrupole couplings' sizes was 8%, and 58 of 71 centres had the point group of their source's model. Signs weren't checked, and many of the measured values were read from abstracts or from others' tables. Another 8 measured centres have no finished calculation.", "known_error": "In tests in HSE06 on a few centres, the largest coupling of the atom with the most spin changed by up to 7% in a cell twice as large (5 centres, in SiC, AlN, Si₃N₄ and HfO₂), by up to 3% with a higher cutoff and finer grids (9 centres), and by under 1% when relaxed further (10). In the first two of those tests, weaker couplings changed by up to 11% and 6%. All of those were at the Γ point. For five more centres in smaller cells of InGaZnO₄, In₂O₃ and ZnO, three of them at a mean-value point, the higher cutoff and finer grids changed none by over 4%. In narrower gaps the spin reaches further, and the errors are larger: for Se⁺ in Si, in PBEsol, 512 sites on a mesh changed the nearest Si's coupling by about 20%, and a weaker one by over a factor of two. Each PAW file was tested on a few small radicals or free ions, against all-electron X2C in PySCF in the same functional, with the coupling's operator by our own code. Each isotope below has VASP's error in a for the worst test with s-like spin, and for the worst with pure p or d spin, whose a comes from polarisation alone, where there was such a test. Those errors are percentages of the all-electron HSE06 value, and a positive one lies on the side away from zero. With p or d spin, much of r²SCAN's and PBEsol's difference from HSE06 in a is this error in the core's treatment, so b and the atoms' spins compare the functionals more fairly. The field gradients weren't tested in that way. Quadrupole couplings of B, Zn, Ga, Ge and In may be somewhat off. Searching 61 defects again, with three times the random moves, found a lower state at 7 of their 183 stable charges (4%).", "definitions": "Couplings are for H = S·A·I, with the state's whole spin S, and include the sign of the isotope's magnetic moment. The isotropic part a is the contact term. The axial part b is half of the dipolar principal value of largest size, so an axial tensor has a + 2b along its axis and a − b across it. At g = 2, 28.0 MHz splits a line by 1 mT. Vzz is the electric field gradient's principal value of largest size, and η is |Vxx − Vyy|/|Vzz|. In the methods other than HSE06, b and Vzz are from the principal values whose axes lie nearest to HSE06's. An atom's spin is the net spin, in electrons, of all the space that is nearer to it than to any other atom, so a vacancy's is shared among its neighbours. The parts by angular momentum are those within its PAW sphere, which misses much of a diffuse orbital and can take in some of a neighbour's. Places are in Å from the defect's middle. They and the axes are in the Cartesian frame of the primitive cell below. A small v is a vacancy.", "notes": ["In HSE06 20% of the net spin lies on the half of the cell's atoms that are furthest from the defect and from its main spins, so its couplings probably depend on the cell's size."], "structure_in_HSE06": {"in_words": "One Se lies on a 4-fold site of Si, with 3 Si at 2.48 Å and 1 In at 2.74 Å. One In lies on a 4-fold site of Si, with 3 Si at 2.51 Å and 1 Se at 2.74 Å. Those two atoms are 2.74 Å apart.", "atoms_as_element_x_y_z_spin": ["Se -0.79 -0.79 0.79 0.03", "In 0.79 0.79 -0.79 0.02", "Si -2.12 0.82 2.12 0.12", "Si -2.12 -2.12 -0.82 0.12", "Si 0.82 -2.12 2.12 0.12", "Si -0.79 2.17 -2.17 0.00", "Si 2.17 -0.79 -2.17 0.00", "Si 2.17 2.17 0.79 0.00"]}, "spin_on_all_atoms_by_element": {"HSE06": {"In": 0.02, "Se": 0.03, "Si": 0.95}, "DD-PBE0": {"In": 0.02, "Se": 0.04, "Si": 0.94}, "r²SCAN": {"In": 0.02, "Se": 0.03, "Si": 0.96}, "PBEsol": {"In": 0.02, "Se": 0.04, "Si": 0.94}, "PBEsol on the mesh": {"In": 0.02, "Se": 0.04, "Si": 0.94}}, "isotopes": {"⁷⁷Se": {"I": "1/2", "γ/2π_MHz/T": 8.157, "natural_abundance_percent": 7.63, "tests_on_radicals": {"with s-like spin": {"all_electron_a_in_HSE06_MHz": 1098, "VASP's_error_percent": {"HSE06": 2, "r²SCAN": -3, "PBEsol": 5}}, "with pure p spin": {"all_electron_a_in_HSE06_MHz": -26.3, "VASP's_error_percent": {"HSE06": 36, "r²SCAN": 220, "PBEsol": -86}}, "VASP's_error_in_b_in_HSE06_percent": 2}}, "¹¹⁵In": {"I": "9/2", "γ/2π_MHz/T": 9.386, "Q_barn": 0.77, "natural_abundance_percent": 95.71, "tests_on_radicals": {"with s-like spin": {"all_electron_a_in_HSE06_MHz": 3007, "VASP's_error_percent": {"HSE06": -1, "r²SCAN": 1, "PBEsol": 4}}, "with pure p spin": {"all_electron_a_in_HSE06_MHz": -489, "VASP's_error_percent": {"HSE06": 8, "r²SCAN": 53, "PBEsol": 2}}, "VASP's_error_in_b_in_HSE06_percent": 2}}, "²⁹Si": {"I": "1/2", "γ/2π_MHz/T": -8.465, "natural_abundance_percent": 4.6832, "tests_on_radicals": {"with s-like spin": {"all_electron_a_in_HSE06_MHz": -416, "VASP's_error_percent": {"HSE06": 1, "r²SCAN": -5, "PBEsol": 2}}, "with pure p spin": {"all_electron_a_in_HSE06_MHz": -145, "VASP's_error_percent": {"HSE06": 3, "r²SCAN": -15, "PBEsol": 8}}, "VASP's_error_in_b_in_HSE06_percent": -1}}}, "about_the_shells": "No symmetry was imposed on the runs. The approximate point group has those of the crystal's operations that keep the nearby atoms within 0.07 Å (0.2 Å in a flexible network, if its bonds match), and the main spins and their couplings within 15%, in HSE06 or on a mesh if one was run. Spins and tensors are averaged over it, since the supercell and its k-point often have less symmetry than the defect. Where they split like nuclei by more than that, the group found is too low. A shell is the nuclei of one element that lie about as far from the defect's middle and whose principal values match within about 5% of the largest, by symmetry or by chance. Its values are their mean, and its place, neighbours and axis are those of one of them. Only the defect's own atoms, those with the most spin and the most strongly coupled are given, and none that lies nearly as close to the defect's image in the next cell. The values are for one frozen structure, whose spin can be gathered on fewer atoms than ESR finds. A real centre that hops or tunnels between like distortions shows their average, and one on another of the host's sites may differ.", "approximate_point_group": "C3v", "shells": [{"nucleus": "⁷⁷Se", "count": 1, "role": "the defect's own", "place_Å": "-0.79 -0.79 0.79", "from_the_nearest_atom_with_the_most_spin_Å": 2.48, "neighbours": "3 Si at 2.48 Å and 1 In at 2.74 Å", "spin_on_each_atom": {"HSE06": 0.034, "DD-PBE0": 0.037, "r²SCAN": 0.028, "PBEsol": 0.038, "PBEsol on the mesh": 0.039}, "spin_in_its_sphere_in_HSE06": {"s": 0.039, "p": -0.017, "d": 0.003}, "isotropic_a_MHz": {"HSE06": 1353, "DD-PBE0": 1221, "r²SCAN": 1249, "PBEsol": 1021, "PBEsol on the mesh": 1021}, "axial_b_MHz": {"HSE06": 15.5, "DD-PBE0": 11.7, "r²SCAN": 16.8, "PBEsol": 7.09, "PBEsol on the mesh": 7.31}, "principal_values_in_HSE06_MHz": [1384, 1337, 1337], "axis_of_b_in_HSE06": "0.58 0.58 -0.58"}, {"nucleus": "¹¹⁵In", "count": 1, "role": "the defect's own", "place_Å": "0.79 0.79 -0.79", "from_the_nearest_atom_with_the_most_spin_Å": 4.12, "neighbours": "3 Si at 2.51 Å and 1 Se at 2.74 Å", "spin_on_each_atom": {"HSE06": 0.018, "DD-PBE0": 0.018, "r²SCAN": 0.016, "PBEsol": 0.019, "PBEsol on the mesh": 0.017}, "spin_in_its_sphere_in_HSE06": {"s": 0.001, "p": 0.012}, "isotropic_a_MHz": {"HSE06": 15.7, "DD-PBE0": 15.9, "r²SCAN": 21.3, "PBEsol": 17.8}, "axial_b_MHz": {"HSE06": 6.19, "DD-PBE0": 6.5, "r²SCAN": 5.79, "PBEsol": 6.71, "PBEsol on the mesh": 6.3}, "principal_values_in_HSE06_MHz": [28.1, 9.5, 9.5], "axis_of_b_in_HSE06": "0.58 0.58 -0.58"}, {"nucleus": "²⁹Si", "count": 3, "role": "the one with the most spin in HSE06", "place_Å": "0.82 -2.12 2.12", "neighbours": "3 Si at 2.34 Å and 1 Se at 2.48 Å", "spin_on_each_atom": {"HSE06": 0.121, "DD-PBE0": 0.112, "r²SCAN": 0.123, "PBEsol": 0.095, "PBEsol on the mesh": 0.096}, "spin_in_its_sphere_in_HSE06": {"s": 0.004, "p": 0.04, "d": 0.001}, "isotropic_a_MHz": {"HSE06": -31.2, "DD-PBE0": -25.6, "r²SCAN": -40.2, "PBEsol": -19.8, "PBEsol on the mesh": -26.0}, "axial_b_MHz": {"HSE06": -12.9, "DD-PBE0": -12.2, "r²SCAN": -13.3, "PBEsol": -10.3, "PBEsol on the mesh": -10.4}, "principal_values_in_HSE06_MHz": [-57.0, -18.4, -18.3], "axis_of_b_in_HSE06": "0.60 -0.57 0.57"}, {"nucleus": "²⁹Si", "count": 6, "place_Å": "-0.65 4.80 6.10", "from_the_nearest_atom_with_the_most_spin_Å": 5.82, "neighbours": "4 Si at 2.35 to 2.36 Å", "spin_on_each_atom": {"HSE06": 0.008, "DD-PBE0": 0.008, "r²SCAN": 0.009, "PBEsol": 0.008, "PBEsol on the mesh": 0.009}, "spin_in_its_sphere_in_HSE06": {"s": 0.002, "p": 0.002}, "isotropic_a_MHz": {"HSE06": -19.6, "DD-PBE0": -19.4, "r²SCAN": -19.4, "PBEsol": -20.2, "PBEsol on the mesh": -16.4}, "axial_b_MHz": {"HSE06": -0.56, "DD-PBE0": -0.53, "r²SCAN": -0.59, "PBEsol": -0.45, "PBEsol on the mesh": -0.56}, "principal_values_in_HSE06_MHz": [-20.7, -19.2, -18.9], "axis_of_b_in_HSE06": "0.77 0.44 0.46"}, {"nucleus": "²⁹Si", "count": 6, "place_Å": "-2.01 -4.74 -3.44", "from_the_nearest_atom_with_the_most_spin_Å": 3.71, "neighbours": "4 Si at 2.36 Å", "spin_on_each_atom": {"HSE06": 0.014, "DD-PBE0": 0.014, "r²SCAN": 0.014, "PBEsol": 0.013, "PBEsol on the mesh": 0.012}, "spin_in_its_sphere_in_HSE06": {"s": 0.002, "p": 0.001, "d": 0.001}, "isotropic_a_MHz": {"HSE06": -17.1, "DD-PBE0": -16.1, "PBEsol": -14.2, "PBEsol on the mesh": -12.1}, "axial_b_MHz": {"HSE06": -0.86, "DD-PBE0": -0.81, "r²SCAN": -0.91, "PBEsol": -0.69, "PBEsol on the mesh": -0.57}, "principal_values_in_HSE06_MHz": [-18.8, -16.7, -15.7], "axis_of_b_in_HSE06": "0.92 0.16 0.37"}, {"nucleus": "²⁹Si", "count": 3, "place_Å": "-6.10 -6.10 0.65", "from_the_nearest_atom_with_the_most_spin_Å": 5.82, "neighbours": "4 Si at 2.35 to 2.36 Å", "spin_on_each_atom": {"HSE06": 0.004, "DD-PBE0": 0.004, "r²SCAN": 0.005, "PBEsol": 0.005, "PBEsol on the mesh": 0.005}, "spin_in_its_sphere_in_HSE06": {"s": 0.002, "p": 0.001}, "isotropic_a_MHz": {"PBEsol": -19.0, "PBEsol on the mesh": -14.5}, "axial_b_MHz": {"HSE06": -0.28, "DD-PBE0": -0.29, "r²SCAN": -0.31, "PBEsol": -0.28, "PBEsol on the mesh": -0.28}, "principal_values_in_HSE06_MHz": [-17.3, -16.5, -16.4], "axis_of_b_in_HSE06": "0.66 0.66 -0.36"}, {"nucleus": "²⁹Si", "count": 3, "place_Å": "-4.75 0.72 -0.72", "from_the_nearest_atom_with_the_most_spin_Å": 3.86, "neighbours": "4 Si at 2.35 to 2.36 Å", "spin_on_each_atom": {"HSE06": 0.009, "DD-PBE0": 0.009, "r²SCAN": 0.01, "PBEsol": 0.009, "PBEsol on the mesh": 0.009}, "spin_in_its_sphere_in_HSE06": {"s": 0.001, "p": 0.001}, "isotropic_a_MHz": {"HSE06": -13.5, "DD-PBE0": -12.3, "r²SCAN": -13.9, "PBEsol": -10.6, "PBEsol on the mesh": -10.9}, "axial_b_MHz": {"HSE06": -0.69, "DD-PBE0": -0.67, "r²SCAN": -0.79, "PBEsol": -0.61, "PBEsol on the mesh": -0.67}, "principal_values_in_HSE06_MHz": [-14.9, -12.9, -12.7], "axis_of_b_in_HSE06": "0.79 0.43 -0.43"}, {"nucleus": "²⁹Si", "count": 3, "place_Å": "-6.10 -0.65 0.65", "from_the_nearest_atom_with_the_most_spin_Å": 4.49, "neighbours": "4 Si at 2.36 Å", "spin_on_each_atom": {"HSE06": 0.001, "DD-PBE0": 0.001, "r²SCAN": 0.001, "PBEsol": 0.002, "PBEsol on the mesh": 0.002}, "spin_in_its_sphere_in_HSE06": {"s": 0.001}, "isotropic_a_MHz": {"HSE06": -9.21, "DD-PBE0": -9.97, "r²SCAN": -9.52, "PBEsol": -12.8, "PBEsol on the mesh": -10.7}, "axial_b_MHz": {"HSE06": 0.05, "DD-PBE0": 0.04, "r²SCAN": 0.07, "PBEsol": 0.04, "PBEsol on the mesh": 0.05}, "principal_values_in_HSE06_MHz": [-9.3, -9.24, -9.11], "axis_of_b_in_HSE06": "0.06 0.71 -0.71"}], "agreement_between_methods": {"about": "Each is against HSE06. The overlap is 1 − Σ|s − s′|/Σ(|s| + |s′|) over all atoms, and is 1 where their spins are the same. The counts and the mean are over the shells above that have a principal value of 5 MHz or more in HSE06, and the mean is of the changes' sizes, in the principal value whose axis lies nearest to that of HSE06's largest.", "DD-PBE0": {"overlap_of_the_atoms'_spins": 0.97, "shells_with_the_same_sign_of_a": "8 of 8", "same_strongest_shell": true, "mean_change_in_the_largest_principal_value_percent": 6}, "r²SCAN": {"overlap_of_the_atoms'_spins": 0.97, "shells_with_the_same_sign_of_a": "8 of 8", "same_strongest_shell": true, "mean_change_in_the_largest_principal_value_percent": 6}, "PBEsol": {"overlap_of_the_atoms'_spins": 0.91, "shells_with_the_same_sign_of_a": "8 of 8", "same_strongest_shell": true, "mean_change_in_the_largest_principal_value_percent": 20}}, "host_crystal": {"space_group": "Fd-3m", "primitive_cell_Å": ["0.0000 2.7221 -2.7221", "-2.7221 -2.7221 0.0000", "0.0000 2.7221 2.7221"], "supercell_matrix": [[-3, -6, -3], [-3, 0, 3], [-3, 0, -3]], "nearest_image_Å": 16.3}, "run_times": ["a rough start in PBEsol or PBEsol+U, an HSE06 relaxation, and the couplings in HSE06 and then in the three other methods, and in PBEsol on a mesh, in VASP (216 atoms): 4,330 s on 32 vCPUs (AMD EPYC)."]}